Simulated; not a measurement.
{"formula": "MgPt6Al", "space_group": "P4/mmm", "property": "electric field gradients and quadrupole couplings", "method": {"name": "r²SCAN", "program": "dft", "known_error": "These runs use's own PAW data, which differ from the ground state's."}, "notes": ["The gradients are for atoms at rest. Vzz is the tensor's principal value of largest size. A coupling is the size of eQVzz/h, for the isotope's tabulated quadrupole moment Q (Stone, IAEA, INDC(NDS)-0833, 2021). A site's number counts its element's sites in the structure's order.", "Spin–orbit coupling is left out, which can move the gradients at and beside Pt. In our tests it moved some heavy elements' by next to nothing, and Bi's in Bi₂Se₃ by over half."], "caution": "Some of these results are doubtful; see the notes after them.", "structure": {"cell": {"a": 3.911, "c": 7.808}, "sites": [["Mg", "1a", 0, 0, 0], ["Pt", "1c", 0.5, 0.5, 0], ["Pt", "1d", 0.5, 0.5, 0.5], ["Pt", "4i", 0, 0.5, 0.2554], ["Al", "1b", 0, 0, 0.5]], "relaxed_in": "r²SCAN", "starting_structure": "a calculated one from the Alexandria database"}, "values": {"sites": {"Mg": {"Vzz_1e21_V_per_m2": 0.17, "asymmetry": 0.0, "isotope": "25Mg", "quadrupole_coupling_size_MHz": 0.839, "highest_NQR_line_MHz": 0.252}, "Pt1": {"Vzz_1e21_V_per_m2": -9.15, "asymmetry": 0.0, "Vzz_axis": "along c"}, "Pt2": {"Vzz_1e21_V_per_m2": -7.81, "asymmetry": 0.0, "Vzz_axis": "along c"}, "Pt3": {"Vzz_1e21_V_per_m2": -8.48, "asymmetry": 0.04, "Vzz_axis": "at right angles to c"}, "Al": {"Vzz_1e21_V_per_m2": -0.22, "asymmetry": 0.0, "isotope": "27Al", "quadrupole_coupling_size_MHz": 0.789, "highest_NQR_line_MHz": 0.237}}}, "ground_state": {"method": "r²SCAN", "program": "dft", "energy_above_hull_meV_per_atom": 8, "magnetic_order": "none"}, "notes_on_the_results": {"notes": ["By Löwdin's projections in the DFT code, Pt1's d orbitals hold 9.09 electrons, and dxy + dx²−y² − (dxz + dyz)/2 − dz² is +0.15, with z along the axis of Vzz; Pt2's d orbitals hold 8.95 electrons, and dxy + dx²−y² − (dxz + dyz)/2 − dz² is +0.06, with z along the axis of Vzz; Pt3's d orbitals hold 9.02 electrons, and dxy + dx²−y² − (dxz + dyz)/2 − dz² is +0.10, with z along the axis of Vzz. These counts move charge from anions to cations, so they compare only between sites with like neighbours, and to about 0.03 electron. A positive imbalance makes Vzz more positive, but uneven p orbitals, which aren't counted, often outweigh it.", "The gradient at Pt1, Pt2 and Pt3 is what is left of large parts that cancel.", "At Mg and Al, a coarser mesh of k-points may change the gradient by up to a quarter, or by 0.04 × 10²¹ V/m² where it is small.", "We haven't compared a gradient at Pt1, Pt2 and Pt3 with measurement, so the known error doesn't cover it."]}, "run_times": {"this_property": ["r²SCAN single point with electric field gradients (8 atoms, 3,150 k-points): 41 s on 4 vCPUs (Intel Xeon).", "r²SCAN single point with electric field gradients on a coarser k-mesh as a check (8 atoms, 1,536 k-points): 12 s on 4 vCPUs (AMD EPYC).", "r²SCAN single point (8 atoms, 810 k-points): 20 s on 4 vCPUs (AMD EPYC).", "Together these used 4.9 vCPU-minutes."]}}